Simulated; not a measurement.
{"formula": "Ba2InSb2", "space_group": "Cmc2_1", "property": "plasma frequency and Fermi velocity", "method": {"name": "r²SCAN+rVV10", "program": "The DFT code and BoltzTraP2 26.3.1", "known_error": "In our tests on 28 metals, its plasma frequencies missed the measured ones by 13% in the median and were mostly too high, most of all in the magnets Fe and FeSn, at 1.7 and 2.6 times the measured."}, "notes": ["BoltzTraP2 interpolated the bands from 12826 irreducible k-points. The sums over the Fermi surface are at 300 K, without spin–orbit coupling. The plasma frequency is Drude's, unscreened. All electrons are taken to have one mean free path λ, which isn't calculated. Correlations that make electrons heavier are left out."], "structure": {"cell": {"a": 4.783, "b": 17.908, "c": 9.274}, "sites": [["Ba", "4a", 0, 0.0375, 0], ["Ba", "4a", 0, 0.1981, 0.3616], ["In", "4a", 0, 0.408, 0.145], ["Sb", "4a", 0, 0.1758, 0.7361], ["Sb", "4a", 0, 0.4451, 0.786]], "relaxed_in": "r²SCAN+rVV10", "starting_structure": "a calculated one from the Alexandria database"}, "values": {"plasma_frequency_eV": 1.83, "rms_fermi_velocity_1e5_m_per_s": 4.16, "resistivity_times_mean_free_path_1e-16_ohm_m2": 65.7, "lowest_plasma_frequency_eV": 1.04, "highest_plasma_frequency_eV": 2.75, "resistivity_times_mean_free_path_along_best_axis_1e-16_ohm_m2": 32.1, "resistivity_times_mean_free_path_along_worst_axis_1e-16_ohm_m2": 143}, "ground_state": {"method": "r²SCAN+rVV10", "program": "dft", "energy_above_hull_meV_per_atom": 85, "magnetic_order": "none"}, "notes_on_the_results": {"notes": ["The plasma frequency is 2.75 eV along c, 1.18 along a and 1.04 along b, with a root mean square of 1.83. On their own k-mesh, these sums have 0.30 states per eV and atom at the Fermi level.", "The resistivity times λ is 32.1 × 10⁻¹⁶ Ω m² along c, 134 along a and 143 along b, with a harmonic mean of 65.7."]}, "run_times": {"this_property": ["r²SCAN+rVV10 single point with band energies, 19 runs (10 atoms, 144 k-points): from 16 s (bands at 45 k-points) to 2.7 min (bands at 2,138 k-points) on 16 vCPUs (AMD EPYC), summing to 28 min.", "BoltzTraP2, band interpolation and Boltzmann transport, 5 runs (10 atoms, 4 bands): from 2 s (45 irreducible k-points) to 14 s (1,672 irreducible k-points) on 4 vCPUs (AMD EPYC), summing to 25 s.", "BoltzTraP2, band interpolation and Boltzmann transport, 2 runs (10 atoms, 4 bands): 60 s (4,560 irreducible k-points) and 7.6 min (12,826 irreducible k-points) on 32 vCPUs.", "Together these used 12 vCPU-hours."]}}